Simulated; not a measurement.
{"formula": "Pb2TcF8", "space_group": "C2/m", "property": "refractive index and optical absorption", "method": {"name": "r²SCAN by independent particles, moved to HSE06's gap, without excitons, local fields, phonons or spin–orbit coupling", "program": "dft", "known_error": "We have no test on magnets, and in our tests on 54 other crystals with direct gaps over 1.2 eV, it missed the refractive index measured below the gap by 3% on average."}, "notes": ["In a magnet one shift for all transitions is crude, and those within an ion's own shell, which colour many such crystals, are missing. With Pb, spin–orbit coupling could lower the edge by anything from almost nothing to about 1.2 eV, and no value from this spectrum is corrected for that. If p, d or f levels of Pb form a band edge, spin–orbit coupling mixes them, which can brighten a weak or forbidden transition, though not one that parity forbids, and can shrink the spread between polarisations.", "Spin–orbit coupling, which is left out, may change the gap and this spectrum.", "The onsets share the error of HSE06's gap. In our one test on a magnet of a 4d or 5d metal HSE06's gap was about 2 eV wider than the measured one, and in 44 magnetic insulators of 3d metals it missed by 0.7 eV on average.", "The remaining notes are on the crystal's structure and ground state.", "r²SCAN can choose the wrong magnetic order, or give one to a crystal that really has none."], "caution": "The crystal's structure or ground state is in some doubt; see the notes after the results.", "structure": {"cell": {"a": 10.436, "b": 7.655, "c": 4.773, "beta": 108.97}, "sites": [["Pb", "4i", 0.3429, 0, 0.6547], ["Tc", "2a", 0, 0, 0], ["F", "4i", 0.12, 0, 0.7686], ["F", "4i", 0.4182, 0, 0.1849], ["F", "8j", 0.1171, 0.1793, 0.2474]], "relaxed_in": "r²SCAN", "starting_structure": "a calculated one from the Alexandria database"}, "values": {"refractive_index_at_long_wavelengths": 1.69, "electronic_permittivity": 2.87, "refractive_index_at_589_nm": 1.72, "refractive_index_at_589_nm_by_polarisation": {"along b": 1.7, "nearly perpendicular to the ab plane": 1.71, "at 8° from a": 1.74}, "birefringence_at_long_wavelengths": 0.035, "birefringence_at_589_nm": 0.036, "abbe_number": 41, "onset_of_direct_absorption_at_1_per_μm_eV": 4.49, "onset_above_band_gap_eV": 0.29, "onset_of_direct_absorption_at_10_per_μm_eV": 5.98, "direct_absorption_at_589_nm_per_μm": 0, "efficiency_of_an_ideal_solar_cell_0.5_μm_thick_by_direct_absorption_percent": 0.0}, "ground_state": {"method": "r²SCAN", "program": "dft", "energy_above_hull_meV_per_atom": 0, "magnetic_order": "antiferromagnetic"}, "notes_on_the_results": {"notes": ["Every transition is moved up by 1.62 eV, which makes the least direct gap 4.28 eV, as in HSE06. The band gap in HSE06 is 4.20 eV, and without phonons nothing is absorbed between the two.", "The transition across r²SCAN's least direct gap is forbidden or nearly so: its Kane energy 2|p|²/m is under 0.01 eV. No transition at that point up to 3.0 eV higher has a mean Kane energy of 1 eV.", "Some polarisation reaches 1 per μm at 4.31 eV, and at 4.55 eV all of them do, a spread of 0.24 eV. The first polarisation lies at 43° from a and the last at 33° from a, 76° apart. In between, the strongest absorption falls back to 0.04 per μm, at 4.43 eV.", "Up to 11 eV, the mean ε₂, smoothed by 0.1 eV, has 5 peaks, of which the lowest in energy and the most prominent are 0.18 at 4.6 eV, 3.9 at 8.1 eV, 3.7 at 9.4 eV and 4.8 at 10.4 eV.", "The remaining notes are on the crystal's structure and ground state.", "Without a U, the gap in r²SCAN of a compound with moments on an open d shell can be several times too narrow."]}, "run_times": {"this_property": ["HSE06 single point with band energies (22 atoms, 30 k-points, bands at 4 k-points, spin-polarised): 30 s on 16 vCPUs (AMD EPYC).", "r²SCAN single point with independent-particle optics (22 atoms, 128 k-points, 183 bands, k·p interpolation between the k-points, spin-polarised): 2.9 min on 16 vCPUs (Intel Xeon).", "r²SCAN single point with independent-particle optics (22 atoms, 128 k-points, 1 k-point for the optics, 47 empty bands, spin-polarised): 21 s on 16 vCPUs (AMD EPYC).", "Together these used 60 vCPU-minutes."]}}